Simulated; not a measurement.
{"formula": "(NH4)2Mg3(SO4)3(OH)2·2H2O", "space_group": "Cmc2_1", "property": "Bader charges", "method": {"name": "r²SCAN+rVV10, with Bader's analysis of the density", "program": "our DFT code", "known_error": "In our tests on over 100 crystals, our DFT code's and VASP's mean charges of an element differed by 0.01 e in the median, and by about 0.3 e at most, in perchlorates, where our DFT code's match a calculation with all the electrons."}, "notes": ["Sites are numbered by element in the order of the structure's list, and are given only where an element's atoms differ by 0.05 e or more.", "A Bader charge is not an oxidation state: in a salt it's usually smaller, and in an alloy it also counts how the atoms share the space.", "Our own script averages the atoms' charges, and gives any maximum of the density on a bond between two like atoms of a non-metal or metalloid to those atoms.", "The remaining notes are on the crystal's structure and ground state.", "The gap in r²SCAN+rVV10 is typically 20 to 30% too narrow, by our tests."], "structure": {"cell": {"a": 17.955, "b": 7.447, "c": 9.773}, "sites": [["N", "8b", 0.1943, 0.0357, 0.0023], ["H", "4a", 0, 0.1958, 0.5068], ["H", "4a", 0, 0.473, 0.7565], ["H", "8b", 0.084, 0.1664, 0.7125], ["H", "8b", 0.1631, 0.2575, 0.7113], ["H", "8b", 0.1571, 0.0532, 0.5458], ["H", "8b", 0.219, 0.0207, 0.4177], ["H", "8b", 0.1677, 0.1528, 0.9777], ["H", "8b", 0.2354, 0.059, 0.0731], ["Mg", "4a", 0, 0.1984, 0.26], ["Mg", "8b", 0.085, 0.4602, 0.5432], ["S", "4a", 0, 0.1879, 0.939], ["S", "8b", 0.1725, 0.2994, 0.2694], ["O", "4a", 0, 0.0772, 0.8125], ["O", "4a", 0, 0.0707, 0.0606], ["O", "4a", 0, 0.3074, 0.4555], ["O", "4a", 0, 0.4531, 0.1753], ["O", "8b", 0.0672, 0.3026, 0.9363], ["O", "8b", 0.1136, 0.1605, 0.2592], ["O", "8b", 0.1189, 0.2325, 0.6549], ["O", "8b", 0.1605, 0.4091, 0.3931], ["O", "8b", 0.1711, 0.413, 0.1447], ["O", "8b", 0.2455, 0.209, 0.279]], "relaxed_in": "r²SCAN+rVV10", "starting_structure": "a measured one from the Crystallography Open Database"}, "values": {"mean_charges_e": {"N": -1.16, "H": 0.55, "Mg": 1.78, "S": 4.1, "O": -1.44}, "charges_of_unlike_sites_e": {"H1": 0.58, "H2": 0.57, "H3": 0.64, "H4": 0.65, "H5": 0.51, "H6": 0.51, "H7": 0.49, "H8": 0.5, "O1": -1.46, "O2": -1.45, "O3": -1.45, "O4": -1.44, "O5": -1.47, "O6": -1.48, "O7": -1.29, "O8": -1.47, "O9": -1.47, "O10": -1.43}, "mean_basin_volumes_Å3": {"N": 14.2, "H": 2.3, "Mg": 4.7, "S": 3.3, "O": 15.2}}, "ground_state": {"method": "r²SCAN+rVV10", "program": "our DFT code", "energy_above_hull_meV_per_atom": 0, "magnetic_order": "none"}, "run_times": {"this_property": ["Our DFT code, r²SCAN+rVV10 single point with Bader charges (76 atoms, 72 k-points): 54 s on 16 vCPUs (AMD EPYC)."]}}